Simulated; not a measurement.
{"step": "CoO* → Co* + O*", "face": "Co(0001)", "about": "Part of a network of reactions for the thermal atomic layer deposition of Co on itself. The slab was cut from the crystal at rev-vdW-DF2's lattice (a = 2.478, c = 4.003 Å), and is 6.0 Å thick, with its lowest 50% of atoms held. It's a magnet in rev-vdW-DF2, with up to 1.7 μB on an atom, and the learned potentials that proposed its structures take no spin. In rev-vdW-DF2's tests of this slab with Cl, CO and an adatom, a finer k-mesh than the energies' moved an energy of adsorption by up to 0.02 eV (1.2%), a wider cell (where the site was the same) by 0.01 eV (0.7%), and more held layers by 0.02 eV (0.9%), where the percentages are of those energies' mean size. r²SCAN+rVV10 makes the clean slab a stronger magnet than rev-vdW-DF2 does (1.80 μB an atom against 1.67), and can stand apart on it: counted from CH₄ and H₂, it puts a C atom 0.67 eV higher, against at most 0.13 on the pure metals without spin.", "method": "Plane-wave PAW DFT in our DFT code. rev-vdW-DF2 made the structures and vibrations, from starts that learned potentials proposed, and r²SCAN+rVV10, optB88-vdW and RPBE are single points on those structures. optB88-vdW is close kin to rev-vdW-DF2, so their agreement shows little, and RPBE has no dispersion, so it binds large fragments too weakly. A star marks what is adsorbed. Each fragment is alone in its cell on a clean face, where a film that grows is crowded and rough. Energies are electronic, with no zero-point energy unless they say so. The slab is Co64, with its lowest 32 atoms held, in a cell of 0.85 nm² by 20 Å, with a dipole correction. Its k-mesh is 2×2 shifted for structures and 3×3 shifted for energies, which are extrapolated from a Gaussian smearing of 0.2 eV. Each energy had a search for lower electronic states. rev-vdW-DF2's also tested for a magnet, and the other methods have spin only where it found one. Wavenumbers are with the slab held still, so by the reduced mass the stretch of a bond to one of its atoms is too low, by up to about half where that atom is much the lighter. Reactants and products are each at their lowest found, and apart, from runs that aren't among those timed here. Atoms count as bonded within 1.22 times the sum of their covalent radii plus 0.1 Å, and hollows of different stacking aren't told apart.", "search": "The learned potential PET-MAD began 18 scans and 40 guesses with the bonds half made, and refined the lowest, which it also tried at 24 other places. Another learned potential climbed from 32 copies of the lowest tops. DFT tried 3 of the lowest paths, and a lower one may exist. Moves between sites and conformers are taken to be faster than the step. One calculator jumped between all these structures, which is the likely cause of any warning on its trajectory's energy.", "known_errors": ["Against 15 barriers of small molecules on Ru, Rh, Ir and NiAl, derived from measurements (three are those of functionals that match molecular beams, one of them RPBE), the mean absolute error was 0.41 eV (46% of the mean size) in rev-vdW-DF2, 0.50 (55%) in r²SCAN+rVV10, 0.35 (39%) in optB88-vdW and 0.16 (18%) in RPBE. On average rev-vdW-DF2 put the 7 from the gas 0.56 eV (77%) too low, the 5 splittings on the surface 0.29 eV (31%) too low and the 3 recombinations 0.28 eV (22%) too high. In rev-vdW-DF2, 29 differences between them of over 0.2 eV (0.87 on average) were 58% off, and 86% had the right sign. So rev-vdW-DF2 missed our pass mark (0.2 eV and 25%, with differences under 50% off and 85% right in sign). RPBE met it. Trends between faces are barely tested. No measured case had a halogen, a precursor or a large ligand, or was on Mo or a silicide.", "In all 26 whole reactions that were checked against tabulated enthalpies (of metal halides, carbonyls and RuO₄), all four methods put the way from the gaseous precursor to the film too far uphill, by a mean 1.6 to 1.9 eV a molecule (47% to 57% of the mean size). Their spread doesn't show this error, and how it's shared among the steps is unknown.", "A random 162 steps were searched again on PET-MAD alone, about three times as hard and from another seed. In rev-vdW-DF2 its top was over 0.1 eV lower (about 14% of a typical barrier) in 24, and that much higher in 11. Only 10 of the lower ones were converged saddles that lead to the products, and those were at most 0.5 eV lower.", "As a test of the program alone, VASP made r²SCAN+rVV10 single points on the same structures for 1099 steps of smaller fragments without spin. Its barriers differed from our DFT code's by a mean 0.004 eV (0.6% of their mean size), and by at most 0.03."], "outcome": "The top is a saddle that was converged on DFT's forces, with a negative curvature along its mode. DFT relaxations from its two sides gave the structures before and after it. Those could stop at 0.05 eV/Å, so either may be a shelf and no true minimum.", "top_above_the_reactants_eV": {"rev-vdW-DF2": 0.05, "r²SCAN+rVV10": 0.19, "optB88-vdW": 0.06, "RPBE": 0.07, "range": "0.14 eV, of values near zero (0.14 eV without RPBE)"}, "reaction_energy_eV": {"rev-vdW-DF2": -0.27, "r²SCAN+rVV10": -0.01, "optB88-vdW": -0.27, "RPBE": -0.27, "range": "0.26 eV, 127% of their mean size (0.26 eV without RPBE)", "signs": "too near zero to tell"}, "rates": {"about": "By transition-state theory, at kT/h over the highest in free energy of the top and the two sides, with no tunnelling, diffusion or count of equivalent paths. Where two fragments meet, a constant is per site, and is to be multiplied by both coverages. The adsorbate's atoms vibrate harmonically on a rigid slab, with imaginary modes and those under 50 cm⁻¹ raised to that, which understates the entropy of what is loosely bound.", "°C": [200, 300, 400], "forward": {"rev-vdW-DF2_zero_point_change_to_the_top_eV": 0.0, "rev-vdW-DF2_prefactor_over_the_top_at_300_°C_per_s": "2.5e+12", "log10_rate_constant_per_s": {"rev-vdW-DF2": [11.9, 12.0, 12.0], "r²SCAN+rVV10": [10.4, 10.8, 11.0], "optB88-vdW": [11.8, 11.9, 12.0], "RPBE": [11.7, 11.8, 11.9], "range": [1.5, 1.2, 1.0], "range_without_RPBE": [1.5, 1.2, 1.0]}}, "backward": {"rev-vdW-DF2_zero_point_change_to_the_top_eV": -0.02, "rev-vdW-DF2_prefactor_over_the_top_at_300_°C_per_s": "3.9e+12", "log10_rate_constant_per_s": {"rev-vdW-DF2": [9.3, 9.9, 10.3], "r²SCAN+rVV10": [10.7, 11.0, 11.3], "optB88-vdW": [9.3, 9.9, 10.3], "RPBE": [9.1, 9.7, 10.2], "range": [1.6, 1.3, 1.1], "range_without_RPBE": [1.4, 1.1, 1.0]}}}, "in_rev-vdW-DF2": {"apart": {"CoO*": "Co to 3 Co; O to 3 Co", "Co*": "Co to 3 Co", "O*": "O to 3 Co"}, "along_the_path": {"before": {"eV_against_the_top_on_the_structures_mesh": -0.06, "parting_Co1–O2_Å": 1.96, "bonded": "Co to 3 Co; O to 3 Co"}, "top": {"eV_against_the_top_on_the_structures_mesh": 0.0, "parting_Co1–O2_Å": 2.39, "bonded": "Co to 3 Co; O to 3 Co"}, "after": {"eV_against_the_top_on_the_structures_mesh": -0.14, "parting_Co1–O2_Å": 3.89, "bonded": "Co to 3 Co; O to 3 Co"}}, "at_the_top": {"bonds_to_the_slab_Å": {"Co1–Co(s)": [2.23, 2.25, 2.28], "O2–Co(s)": [1.89, 1.9, 1.91]}, "bader_charge_e": -0.73, "bader_charges_e": {"Co1": 0.24, "O2": -0.98}, "work_function_eV": {"clean": 5.21, "with_it": 4.83}, "d_band_centre_of_the_bonded_atoms_when_clean_eV": -1.39, "moment_of_the_cell_μB": {"clean": 106.89, "with_it": 108.81}, "largest_move_of_a_slab_atom_Å": 0.12, "wavenumbers_cm-1": "53 126 232 269 339 442", "structure_Å": "Co1 0.00 0.00 1.70; O2 1.09 2.08 1.26; Co(s) -1.40 -0.75 0.06; Co(s) 1.17 -0.81 -0.01; Co(s) -0.19 1.47 0.00; Co(s) 1.11 3.59 0.10; Co(s) 2.39 1.38 0.10"}}, "doubts": ["Some of these results are doubtful; see the notes after them."], "notes_on_the_results": {"doubts": ["On a rigid slab the saddle has no imaginary mode, so its lowest one is left out of the rates."]}, "run_times": ["a search for a fragment's poses with the learned potential PET-MAD (66 atoms): 103 s on 16 vCPUs (Intel Xeon).", "a search for a step's saddles with the learned potential PET-MAD (66 atoms): 321 s on 16 vCPUs (AMD EPYC).", "rev-vdW-DF2 search for a saddle and its ends in our DFT code, with the learned potential PET-MAD choosing the steps, 2 runs (66 atoms): 459 to 903 s each on 16 vCPUs (AMD EPYC).", "rev-vdW-DF2 relaxation of a slab in our DFT code (64 atoms): 82 s on 16 vCPUs (Intel Xeon).", "rev-vdW-DF2 single point on a slab in our DFT code, with a search for lower electronic states, 3 runs (64 to 66 atoms): 163 to 237 s each on 16 vCPUs (AMD EPYC, Intel Xeon).", "r²SCAN+rVV10 single point on a slab in our DFT code, with a search for lower electronic states, 2 runs (64 to 66 atoms): 273 to 387 s each on 16 vCPUs (AMD EPYC).", "optB88-vdW single point on a slab in our DFT code, with a search for lower electronic states, 2 runs (64 to 66 atoms): 120 to 322 s each on 16 vCPUs (AMD EPYC, Intel Xeon).", "RPBE single point on a slab in our DFT code, with a search for lower electronic states, 2 runs (64 to 66 atoms): 168 to 286 s each on 16 vCPUs (AMD EPYC, Intel Xeon).", "searches for saddles and their ends with a learned potential, and not DFT (66 atoms): 11 s on one shared H100.", "rev-vdW-DF2 force constants of an adsorbate by finite differences in our DFT code (66 atoms): 290 s on 16 vCPUs (AMD EPYC)."]}